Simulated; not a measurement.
{"formula": "Cu2FeGeS4", "space_group": "Pmn2_1", "property": "Bader charges", "method": {"name": "r²SCAN, with Bader's analysis of the density", "program": "our DFT code", "known_error": "In our tests on over 100 crystals, our DFT code's and VASP's mean charges of an element differed by 0.01 e in the median, and by about 0.3 e at most, in perchlorates, where our DFT code's match a calculation with all the electrons."}, "notes": ["A Bader charge is not an oxidation state: in a salt it's usually smaller, and in an alloy it also counts how the atoms share the space.", "Our own script averages the atoms' charges, and gives any maximum of the density on a bond between two like atoms of a non-metal or metalloid to those atoms.", "The remaining notes are on the crystal's structure and ground state.", "r²SCAN can choose the wrong magnetic order, or give one to a crystal that really has none."], "caution": "The crystal's structure or ground state is in some doubt; see the notes after the results.", "structure": {"cell": {"a": 7.473, "b": 6.416, "c": 6.164}, "sites": [["Cu", "4b", 0.2492, 0.1719, 0], ["Fe", "2a", 0, 0.3385, 0.4906], ["Ge", "2a", 0, 0.6688, 0.993], ["S", "2a", 0, 0.3386, 0.8689], ["S", "2a", 0, 0.6736, 0.3602], ["S", "4b", 0.2541, 0.1636, 0.37]], "relaxed_in": "r²SCAN", "starting_structure": "a calculated one from the Open Quantum Materials Database"}, "values": {"mean_charges_e": {"Cu": 0.56, "Fe": 1.06, "Ge": 1.33, "S": -0.88}, "mean_basin_volumes_Å3": {"Cu": 13.6, "Fe": 13.0, "Ge": 13.4, "S": 23.5}}, "ground_state": {"method": "r²SCAN", "program": "our DFT code", "energy_above_hull_meV_per_atom": 9, "magnetic_order": "antiferromagnetic"}, "notes_on_the_results": {"notes": ["The remaining notes are on the crystal's structure and ground state.", "The crystal lies 9 meV per atom above another structure of this formula, a measured one (COD 9012061) in space group I-42m.", "Without a U, the gap in r²SCAN of a compound with moments on an open d shell can be several times too narrow."]}, "run_times": {"this_property": ["Our DFT code, r²SCAN single point with Bader charges (32 atoms, 75 k-points, spin-polarised): 89 s on 16 vCPUs (AMD EPYC)."]}}